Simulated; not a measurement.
{"formula": "CdSnP2", "space_group": "I-42d", "property": "Bader charges", "method": {"name": "r²SCAN+rVV10, with Bader's analysis of the density", "program": "our DFT code", "known_error": "In our tests on over 100 crystals, our DFT code's and VASP's mean charges of an element differed by 0.01 e in the median, and by about 0.3 e at most, in perchlorates, where our DFT code's match a calculation with all the electrons."}, "notes": ["A Bader charge is not an oxidation state: in a salt it's usually smaller, and in an alloy it also counts how the atoms share the space.", "Our own script averages the atoms' charges, and gives any maximum of the density on a bond between two like atoms of a non-metal or metalloid to those atoms.", "The values leave out spin–orbit coupling."], "caution": "The crystal's structure or ground state is in some doubt; see the notes after the results.", "values": {"mean_charges_e": {"Cd": 0.64, "Sn": 1.06, "P": -0.85}, "mean_basin_volumes_Å3": {"Cd": 21.8, "Sn": 22.3, "P": 28.4}}, "structure": {"cell": {"a": 5.911, "c": 11.551}, "sites": [["Cd", "4a", 0, 0, 0], ["Sn", "4b", 0, 0, 0.5], ["P", "8d", 0.2571, 0.25, 0.125]], "relaxed_in": "r²SCAN+rVV10", "starting_structure": "a calculated one from the Materials Project"}, "ground_state": {"method": "r²SCAN+rVV10", "program": "our DFT code", "energy_above_hull_meV_per_atom": 0, "magnetic_order": "none"}, "notes_on_the_results": {"notes": ["The remaining notes are on the crystal's structure and ground state.", "At its size, the gap in r²SCAN+rVV10 is typically 20 to 40% too narrow, by our tests, and can be under half the real one."]}, "run_times": {"this_property": ["Our DFT code, r²SCAN+rVV10 single point with Bader charges (8 atoms, 200 k-points): 14 s on 4 vCPUs (AMD EPYC)."]}}